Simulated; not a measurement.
{"material": "amorphous SiO₂/largely crystalline HfO₂ with an oxide layer of 50% B and 50% Bi", "family": "dipole layers between amorphous silica and largely crystalline hafnia", "design": {"dopant": "Bi", "codopant": "B", "share": 50}, "added_cations_1e14_per_cm2": {"B": 3.63, "Bi": 3.63}, "method": "Learned potentials made this structure. NEP89 quenched the two films, and PET-MAD relaxed them, and then, with every mass set to 25 u, melted the middle of the stack at 5000 K, held it at 3200 K for 4.5 ps, cooled it to 1400 K in 9 ps and then to 100 K, and relaxed it. r²SCAN at 500 eV (PAW, Γ point, dipole correction) then relaxed it for up to 12 steps, towards 0.12 eV/Å. Atoms tagged 0 stayed where the potentials put them, and those tagged 2 moved as one body. The undoped stacks' and crystalline oxides' values were calculated beforehand in the DFT code, with the same PAW files. A threshold shift is the vacuum step of a blank, which is the same stack with a layer of HfO₂, less this stack's.", "check_against_measurements": "This method missed its check: for six elements, differences between mean shifts were 0.32 V off, where 0.25 was allowed and predicting no change gives 0.44. That supports a large change's direction, and not its size. The other quantities are unchecked. No measured shift was compared for B. No measured shift was compared for Bi.", "limits": "There is no silicon channel, gate metal or fixed charge, and the layer was put at the interface by hand. The potentials have no explicit long-range electrostatics. PET-MAD's energies favour large dipoles more than r²SCAN's do, so it probably exaggerates differences between layers. The slab's free faces can set its gap. The melt's height is fixed by an assumed volume for each oxide, which the added thickness mostly repeats.", "note": "This is one small glass. Its step scatters from glass to glass by 0.6 to 1.2 V, depending on the layer, so only the mean of many is a prediction. A state's shares are as the DFT code divides it among the atoms, and another division would give other shares.", "zero_of_the_shifts": "The blank only adds HfO₂ to HfO₂, which should shift nothing, yet its vacuum step lies 0.26 ± 0.05 V from that of the stack with no layer, for an unknown cause. So the zero of these shifts is unsure by about that much, and those from the blank were mostly more negative than the measured ones.", "threshold_shift_of_all_cells_V": {"mean": -0.601, "standard_error": 0.066, "cells": 128, "mean_from_the_stack_with_no_layer": -0.336}, "r2SCAN": {"vacuum_step_hafnia_less_silica_eV": -1.119, "slab_gap_eV": 3.619, "highest_filled_state_shares": {"O": 0.94, "Si": 0.0, "Hf": 0.05, "Bi": 0.01, "B": 0.0}, "lowest_empty_state_shares": {"O": 0.42, "Si": 0.0, "Hf": 0.08, "Bi": 0.5, "B": 0.01}, "threshold_shift_V": -0.525, "largest_force_left_eV_per_angstrom": 0.09, "dopants": {"B": {"effective_coordination_number": 2.96, "oxygen_bond_angstrom": 1.375, "share_of_its_oxygens_on_Si": 0.08, "share_of_its_oxygens_on_Hf": 0.67}, "Bi": {"effective_coordination_number": 3.7, "oxygen_bond_angstrom": 2.198, "share_of_its_oxygens_on_Si": 0.19, "share_of_its_oxygens_on_Hf": 0.62}}, "Si_O_Si_bridges": 46, "oxygens_on_one_Si": 4, "O_O_bonds": 0}, "structure_from_the_learned_potentials": {"cell_angstrom": [10.5, 10.5, 29.0], "elements": "O O O O O O Si Si Si O O O Si O Si Si Si Si O O O O O Si O O O Si O O Si O O O Si O O O Si O O Si O O O O O Si Si O Si O O O O O Si O O Si O Si O Si Si Si O O Si O O O O Hf Hf O Hf Hf O O Hf O O O Hf O O O O O O O Hf O Hf O O O O O Hf Hf O O O Hf Hf Hf O Hf O Hf O O O Hf O Hf O O O O O Hf O O O O O Hf O O Hf O Hf O O O Hf O O Hf Hf O Bi O O Bi O B O O B O B O Bi O O O O Bi O B", "tags": "11001100000011010001100001110101101101101100000100001011100001010101011112222112122221212122212121222122211211112112121221211112221211111111221211111111111111111111", "positions_angstrom": [[0.078, 5.775, 12.014], [2.599, 5.588, 10.57], [2.245, 6.961, 5.871], [9.739, 0.756, 5.084], [1.323, 1.058, 11.086], [7.512, 10.066, 9.725], [4.377, 3.445, 6.652], [8.325, 4.834, 6.432], [2.793, 5.748, 6.799], [3.972, 4.904, 6.02], [1.731, 2.239, 8.722], [9.006, 8.667, 5.412], [5.335, 0.035, 12.029], [2.035, 4.638, 13.112], [6.05, 4.673, 8.66], [8.173, 0.188, 11.104], [5.438, 9.182, 6.488], [8.047, 7.608, 6.209], [8.058, 1.578, 6.855], [3.421, 2.667, 10.816], [3.722, 7.84, 10.486], [2.16, 9.079, 7.621], [0.265, 2.458, 6.661], [9.608, 6.411, 8.443], [4.755, 3.789, 8.212], [7.253, 3.964, 9.482], [9.244, 4.997, 16.557], [0.716, 10.066, 11.179], [3.973, 8.956, 5.813], [8.483, 4.156, 11.7], [6.451, 1.424, 6.732], [8.449, 1.763, 10.762], [4.711, 4.087, 12.717], [10.213, 9.863, 7.291], [9.017, 5.675, 11.478], [0.979, 3.623, 10.85], [1.187, 9.284, 5.214], [5.297, 5.813, 9.598], [4.644, 2.728, 11.891], [9.506, 5.06, 7.545], [9.172, 6.148, 9.959], [1.502, 4.955, 11.617], [5.422, 9.258, 8.131], [1.712, 4.614, 7.271], [3.032, 2.526, 6.538], [6.487, 8.022, 6.082], [5.645, 2.652, 6.02], [3.743, 6.413, 9.692], [9.346, 2.083, 5.994], [3.34, 6.514, 8.111], [2.411, 8.58, 6.085], [6.914, 4.845, 7.279], [6.972, 10.468, 12.221], [8.411, 7.38, 7.818], [0.587, 9.455, 9.717], [9.62, 10.104, 11.643], [1.89, 2.373, 10.339], [0.404, 7.352, 8.214], [8.251, 6.157, 5.495], [1.647, 2.975, 7.293], [6.047, 0.08, 5.929], [3.276, 8.344, 11.99], [5.942, 1.275, 8.265], [7.581, 3.127, 10.812], [10.173, 9.781, 5.67], [6.002, 10.391, 9.14], [8.738, 3.546, 5.511], [5.04, 0.065, 10.423], [0.667, 8.96, 8.235], [6.115, 2.653, 11.236], [4.501, 9.266, 12.588], [4.638, 1.327, 12.735], [1.825, 5.49, 16.272], [2.103, 4.448, 22.384], [9.1, 4.441, 22.39], [0.352, 0.306, 22.092], [0.357, 7.031, 23.485], [7.35, 8.002, 19.69], [5.596, 9.525, 20.192], [7.355, 5.556, 22.105], [9.123, 0.204, 18.579], [7.355, 0.307, 22.099], [5.606, 5.887, 23.916], [0.336, 3.028, 21.901], [3.853, 1.778, 23.485], [5.51, 1.7, 19.762], [2.102, 0.638, 23.902], [7.452, 9.515, 18.29], [5.6, 3.076, 23.869], [2.14, 4.234, 20.28], [2.112, 8.331, 23.848], [3.871, 8.28, 21.897], [0.348, 1.779, 23.484], [9.134, 9.498, 20.276], [3.862, 7.033, 23.484], [5.256, 6.013, 16.891], [9.107, 8.328, 23.862], [7.782, 6.775, 17.844], [2.108, 5.891, 23.908], [2.095, 3.078, 23.851], [5.607, 9.693, 22.38], [0.296, 8.246, 19.7], [9.103, 0.633, 23.91], [3.856, 0.307, 22.09], [5.612, 8.329, 23.86], [7.254, 2.92, 19.818], [5.779, 0.192, 18.369], [5.606, 4.442, 22.393], [0.037, 3.899, 18.266], [4.003, 3.06, 19.716], [0.649, 0.782, 19.396], [9.219, 5.54, 18.698], [5.598, 0.633, 23.908], [9.919, 1.446, 16.975], [2.176, 8.888, 20.125], [7.351, 1.779, 23.492], [9.065, 4.242, 20.316], [9.102, 9.692, 22.383], [10.475, 9.269, 18.014], [9.11, 5.886, 23.914], [3.861, 3.028, 21.904], [0.663, 6.409, 18.763], [3.859, 5.555, 22.1], [7.194, 5.68, 16.169], [7.595, 4.158, 18.247], [5.59, 4.16, 20.288], [4.45, 9.065, 17.956], [9.094, 3.076, 23.868], [7.349, 3.026, 21.907], [2.105, 9.697, 22.376], [9.074, 7.0, 20.072], [0.353, 5.554, 22.099], [4.089, 8.081, 19.719], [3.456, 6.446, 18.517], [0.317, 2.704, 19.875], [8.972, 1.766, 19.942], [1.824, 9.145, 11.963], [2.139, 2.623, 18.566], [1.906, 4.872, 18.251], [5.717, 6.953, 19.852], [0.351, 8.278, 21.899], [7.359, 7.033, 23.491], [8.498, 2.975, 16.869], [7.361, 8.277, 21.902], [10.379, 5.201, 14.657], [4.156, 1.359, 17.493], [5.69, 0.157, 16.231], [4.365, 8.603, 15.827], [8.497, 6.386, 14.609], [1.659, 6.863, 15.878], [0.654, 7.061, 14.981], [3.203, 7.126, 13.036], [7.519, 6.465, 13.632], [4.026, 4.304, 18.054], [4.412, 0.661, 16.333], [7.416, 1.602, 17.996], [1.577, 0.714, 17.489], [7.241, 3.728, 15.593], [3.419, 0.049, 15.607], [7.931, 6.565, 12.315], [2.452, 7.853, 16.292], [3.848, 5.385, 14.033], [6.29, 6.374, 14.23], [4.39, 5.643, 17.852]]}, "structure_after_r2SCAN": {"cell_angstrom": [10.5, 10.5, 29.0], "elements": "O O O O O O Si Si Si O O O Si O Si Si Si Si O O O O O Si O O O Si O O Si O O O Si O O O Si O O Si O O O O O Si Si O Si O O O O O Si O O Si O Si O Si Si Si O O Si O O O O Hf Hf O Hf Hf O O Hf O O O Hf O O O O O O O Hf O Hf O O O O O Hf Hf O O O Hf Hf Hf O Hf O Hf O O O Hf O Hf O O O O O Hf O O O O O Hf O O Hf O Hf O O O Hf O O Hf Hf O Bi O O Bi O B O O B O B O Bi O O O O Bi O B", "tags": "11001100000011010001100001110101101101101100000100001011100001010101011112222112122221212122212121222122211211112112121221211112221211111111221211111111111111111111", "positions_angstrom": [[0.134, 5.771, 11.98], [2.632, 5.582, 10.55], [2.245, 6.961, 5.871], [9.739, 0.756, 5.084], [1.366, 1.041, 11.081], [7.527, 10.071, 9.712], [4.377, 3.445, 6.652], [8.325, 4.834, 6.432], [2.793, 5.748, 6.799], [3.972, 4.904, 6.02], [1.731, 2.239, 8.722], [9.006, 8.667, 5.412], [5.36, 0.052, 12.018], [2.115, 4.687, 13.113], [6.05, 4.673, 8.66], [8.198, 0.19, 11.09], [5.438, 9.182, 6.488], [8.047, 7.608, 6.209], [8.058, 1.578, 6.855], [3.47, 2.639, 10.771], [3.744, 7.844, 10.48], [2.16, 9.079, 7.621], [0.265, 2.458, 6.661], [9.608, 6.411, 8.443], [4.755, 3.789, 8.212], [7.258, 3.963, 9.476], [9.421, 5.118, 16.489], [0.739, 10.061, 11.178], [3.973, 8.956, 5.813], [8.524, 4.148, 11.684], [6.451, 1.424, 6.732], [8.488, 1.76, 10.738], [4.737, 4.125, 12.625], [10.213, 9.863, 7.291], [9.068, 5.662, 11.464], [1.038, 3.604, 10.884], [1.187, 9.284, 5.214], [5.313, 5.822, 9.588], [4.684, 2.735, 11.857], [9.506, 5.06, 7.545], [9.194, 6.14, 9.951], [1.564, 4.95, 11.619], [5.422, 9.258, 8.131], [1.712, 4.614, 7.271], [3.032, 2.526, 6.538], [6.487, 8.022, 6.082], [5.645, 2.652, 6.02], [3.762, 6.421, 9.685], [9.346, 2.083, 5.994], [3.34, 6.514, 8.111], [2.411, 8.58, 6.085], [6.914, 4.845, 7.279], [6.996, 10.481, 12.208], [8.411, 7.38, 7.818], [0.592, 9.458, 9.714], [9.641, 10.107, 11.637], [1.929, 2.358, 10.336], [0.404, 7.352, 8.214], [8.251, 6.157, 5.495], [1.647, 2.975, 7.293], [6.047, 0.08, 5.929], [3.31, 8.35, 11.986], [5.942, 1.275, 8.265], [7.618, 3.124, 10.797], [10.173, 9.781, 5.67], [6.013, 10.39, 9.135], [8.738, 3.546, 5.511], [5.056, 0.065, 10.417], [0.667, 8.96, 8.235], [6.167, 2.627, 11.233], [4.531, 9.278, 12.579], [4.666, 1.347, 12.719], [2.015, 5.68, 16.18], [2.328, 4.596, 22.299], [9.326, 4.59, 22.305], [0.577, 0.454, 22.007], [0.582, 7.179, 23.4], [7.572, 8.148, 19.608], [5.805, 9.693, 20.094], [7.58, 5.705, 22.02], [9.328, 0.345, 18.488], [7.58, 0.456, 22.014], [5.831, 6.036, 23.831], [0.561, 3.176, 21.816], [4.078, 1.926, 23.4], [5.699, 1.855, 19.65], [2.327, 0.786, 23.817], [7.662, 9.665, 18.204], [5.825, 3.224, 23.784], [2.346, 4.417, 20.198], [2.337, 8.479, 23.763], [4.096, 8.428, 21.811], [0.573, 1.928, 23.399], [9.353, 9.645, 20.182], [4.087, 7.181, 23.399], [5.449, 6.174, 16.846], [9.332, 8.477, 23.777], [7.981, 6.905, 17.791], [2.333, 6.04, 23.823], [2.32, 3.226, 23.766], [5.832, 9.841, 22.295], [0.522, 8.403, 19.615], [9.328, 0.781, 23.825], [4.081, 0.456, 22.005], [5.837, 8.478, 23.775], [7.454, 3.063, 19.731], [5.979, 0.341, 18.257], [5.831, 4.59, 22.308], [0.287, 4.077, 18.198], [4.206, 3.214, 19.653], [0.845, 0.937, 19.3], [9.438, 5.689, 18.627], [5.823, 0.781, 23.822], [10.122, 1.595, 16.888], [2.397, 9.062, 20.043], [7.576, 1.927, 23.407], [9.283, 4.382, 20.228], [9.328, 9.84, 22.298], [10.71, 9.428, 17.925], [9.335, 6.034, 23.829], [4.086, 3.177, 21.818], [0.877, 6.588, 18.666], [4.084, 5.703, 22.015], [7.356, 5.796, 16.138], [7.815, 4.289, 18.155], [5.81, 4.311, 20.195], [4.654, 9.21, 17.857], [9.319, 3.224, 23.782], [7.574, 3.174, 21.822], [2.33, 9.845, 22.291], [9.3, 7.148, 19.999], [0.578, 5.702, 22.014], [4.31, 8.252, 19.64], [3.663, 6.61, 18.472], [0.528, 2.857, 19.792], [9.175, 1.917, 19.833], [1.847, 9.13, 11.954], [2.374, 2.741, 18.528], [2.116, 5.043, 18.18], [5.931, 7.122, 19.801], [0.576, 8.427, 21.814], [7.584, 7.181, 23.406], [8.661, 3.085, 16.76], [7.586, 8.426, 21.816], [10.535, 5.412, 14.628], [4.375, 1.5, 17.351], [5.906, 0.258, 16.116], [4.56, 8.751, 15.722], [8.614, 6.546, 14.564], [1.822, 7.069, 15.833], [0.753, 7.288, 15.014], [3.268, 7.136, 13.033], [7.616, 6.538, 13.604], [4.22, 4.465, 17.986], [4.628, 0.786, 16.202], [7.605, 1.74, 17.901], [1.772, 0.844, 17.391], [7.408, 3.857, 15.503], [3.635, 0.188, 15.465], [8.001, 6.579, 12.278], [2.645, 8.041, 16.225], [3.966, 5.411, 14.012], [6.388, 6.428, 14.191], [4.585, 5.802, 17.805]]}, "run_times": ["melt and quench of 2 cells with the learned potential PET-MAD, 64 runs (164 atoms): 2,165 to 8,249 s each on 4 vCPUs (AMD EPYC, Intel Xeon).", "r²SCAN relaxation, 128 runs (164 atoms): 113 to 926 s each on 16 vCPUs (AMD EPYC, Intel Xeon).", "HSE06 single point, 4 runs (164 atoms): 850 to 1,168 s each on 16 vCPUs (Intel Xeon)."]}